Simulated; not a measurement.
{"formula": "Sr2PtAlO6", "space_group": "P-1", "property": "magnetic ground state among collinear orders", "method": {"name": "r²SCAN", "program": "dft", "known_error": "On oxides and halides that come out as metals without a U in our tests, it told rightly whether a magnet has a net moment or is an antiferromagnet in 25 of 44, and gave moments to 32 of 38 that have no magnetic order. Its competing phases and elements may have used any of our builds. Put on one zero, their energies agreed within 0.13 meV per atom in nine of ten, but about one magnetic run in fifty ended in another state."}, "notes": ["The values leave out spin–orbit coupling.", "The crystal's structure is within 0.1 Å of space group C2/m."], "values": {"magnetic_order": "none", "kind_of_order_is_decided_in_this_method": true, "net_moment_μB_per_formula_unit": 0.0}, "structure": {"cell": {"a": 5.455, "b": 5.457, "c": 5.458, "alpha": 60.03, "beta": 60.21, "gamma": 60.09}, "sites": [["Sr", "2i", 0.2499, 0.2499, 0.2502], ["Pt", "1a", 0, 0, 0], ["Al", "1h", 0.5, 0.5, 0.5], ["O", "2i", 0.2364, 0.2739, 0.7342], ["O", "2i", 0.2477, 0.7605, 0.7295], ["O", "2i", 0.2812, 0.7479, 0.2295]], "relaxed_in": "r²SCAN", "starting_structure": "a calculated one from the Alexandria database"}, "ground_state": {"method": "r²SCAN", "program": "dft", "energy_above_hull_meV_per_atom": 6}, "notes_on_the_results": {"notes": ["Weak moments appear on a coarse mesh of k-points, but not on the finest.", "Spin–orbit coupling takes the ground state's density of states at the Fermi level from 0.49 to 0.33 per eV per atom."]}}